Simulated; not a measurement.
{"formula": "KTlFeBr5", "space_group": "C2/c", "property": "magnetic ground state among collinear orders", "method": {"name": "r²SCAN+U+rVV10 (U = 2.5 eV on Fe)", "program": "dft", "known_error": "On oxides and halides with a U in our tests, it told rightly whether a magnet has a net moment or is an antiferromagnet in 158 of 184, missed measured ordered moments by 0.3 μB on average, and gave an order to 10 of 11 that really have none. Its competing phases and elements may have used any of our builds. Put on one zero, their energies agreed within 0.13 meV per atom in nine of ten, but about one magnetic run in fifty ended in another state."}, "notes": ["The moments are spins alone, and a site's is that within a sphere whose radius is about 0.4 of its atom's shortest bond.", "A label such as Br2 counts that element's sites, in the structure's order.", "The values with spin–orbit coupling rest on a further run, with no atom moved and the spins started along c. All the others leave it out.", "In our tests on five chlorides and bromides, the gap in r²SCAN with a U was up to 1.5 eV too narrow."], "caution": "Some of these results are doubtful; see the notes after them.", "structure": {"cell": {"a": 10.772, "b": 15.262, "c": 7.845, "beta": 122.14}, "sites": [["K", "4c", 0.25, 0.25, 0], ["Tl", "4e", 0, 0.0888, 0.25], ["Fe", "4e", 0, 0.395, 0.25], ["Br", "4e", 0, 0.8933, 0.25], ["Br", "8f", 0.0717, 0.2967, 0.5222], ["Br", "8f", 0.1979, 0.4804, 0.3083]], "relaxed_in": "r²SCAN+U+rVV10 (U = 2.5 eV on Fe)", "starting_structure": "a calculated one from the Alexandria database"}, "values": {"magnetic_order": "antiferromagnetic", "kind_of_order_is_decided_in_this_method": true, "net_moment_μB_per_formula_unit": 0.0, "site_moments_μB": {"Fe": [3.87, -3.87], "Br2": [0.12, -0.12], "Br3": [0.14, -0.14]}, "with_spin_orbit": {"sizes_of_spin_moments_μB": {"Fe": 3.86}}, "without_it_on_the_same_k_points": {"sizes_of_spin_moments_μB": {"Fe": 3.87}}, "list_of_orders": [{"order": "the ground state's order (spins opposed in all of the Fe–Fe pairs at 5.07 Å and all at 6.44 Å)", "energy_meV_per_magnetic_atom": -1.7}, {"order": "spins opposed in none of the Fe–Fe pairs at 5.07 Å and half at 6.44 Å", "energy_meV_per_magnetic_atom": -1.5}, {"order": "spins opposed in half of the Fe–Fe pairs at 5.07 Å and half at 6.44 Å", "energy_meV_per_magnetic_atom": -1.3}, {"order": "spins opposed in half of the Fe–Fe pairs at 5.07 Å and none at 6.44 Å", "energy_meV_per_magnetic_atom": -1.3}, {"order": "parallel spins", "energy_meV_per_magnetic_atom": 0}]}, "ground_state": {"method": "r²SCAN+U+rVV10", "program": "dft", "energy_above_hull_meV_per_atom": 77}, "notes_on_the_results": {"notes": ["By their coarse meshes of k-points, the list's energies can be several meV off.", "The crystal's relaxation moved far from the starting structure.", "Spins are opposed in all of the Fe–Fe pairs at 5.07 Å and in all at 6.44 Å. The spins form alternating (001) layers, 3.3 Å apart.", "This is the lowest state found from 15 collinear starts. The list's distances and energies, per Fe, are from rougher runs with fewer k-points, on the structure relaxed from parallel spins. With the full k-points, and relaxed only where that promised a gain, this state lies 1.7 meV per Fe below parallel spins. Relaxing this order promised next to no gain, so its structure is the one to which the parallel start relaxed. The list leaves out further states, from −1.3 up."]}}